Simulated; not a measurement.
{"title": "Na dissolved in Ni₂Si", "series": ["Guests in Ni₂Si, between the sites", "Guests in Ni₂Si, on the Ni site", "Guests in Ni₂Si, on the Si site", "Na in silicides, between the sites", "Na in silicides, on a metal's site", "Na in silicides, on a non-metal's site"], "method": "Plane-wave PAW DFT in our DFT code, in a neutral periodic cell of the ideal crystal, of fixed size, at 0 K, with no zero-point energy or spin–orbit coupling. The learned potential PET-OMat-S 1.0 proposed starting structures, and gives none of the values. r²SCAN relaxed them with quicker settings: a 2×2×2 k-mesh, a smearing of 0.2 eV, coarser grids, larger cores for a host's late metals, and plane waves that fade out around 390 eV. r²SCAN's energies are single points at those structures, on a 7×7×6 mesh (interpolated from a coarser one) with that cutoff at 510 eV and a search for lower electronic and magnetic states, and are extrapolated from a smearing of 0.1 eV to none. PBEsol, RPBE and optB86b-vdW gave single points on the coarse mesh, with spin only where r²SCAN has moments and with those structures stretched to each one's own lattice, and take r²SCAN's correction for the mesh.", "definitions": "A solution energy is that of putting one guest atom in the crystal, and is positive where that costs energy. The guest comes from body-centred cubic Na. A removed host atom goes to a reservoir at either of two limits. Each is where the host meets that pure element (face-centred cubic Ni; diamond-cubic Si) or, if that comes first, where the other element's vacancies cost nothing. Each method has its own limits, which are named as in r²SCAN. These are outer bounds, which ignore antisites, the host's other compounds and any that the guest would form. A relaxation volume is by how much the defect would swell the crystal at a fixed shape (which the bulk modulus also assumes), from the cell's pressure. The strain energy is roughly what that swelling would take off the solution energy, and hasn't been taken off. A route's highest saddle includes the making of any vacancy, and so is its activation energy in equilibrium, along its easiest direction. Routes and sites that aren't listed aren't compared, and may be lower.", "known_errors": "These solution energies haven't been checked against measurements. Interstitials' barriers in compounds haven't been checked against measurements. In compounds, activation energies were on average 51% off the measured ones, and 9 of 10 were too high. That misses our mark for the values. In tests, a final mesh 1.6 times as dense moved 9 solution energies by 0.03 eV on average (0.9% of their size, and 0.06 eV at most). Cells of twice the size moved 15 solution energies by 0.05 eV on average (1.4% of their size, and 0.19 eV at most). VASP in our DFT code's place moved 9 solution energies by 0.01 eV on average (0.3% of their size, and 0.03 eV at most).", "doubts": ["Some of these results are doubtful; see the notes after them."], "host": {"name": "Ni₂Si", "structure": "Co₂Si type", "space_group": "Pnma (62)", "r²SCAN lattice constants, Å": [4.93, 3.698, 7.01], "r²SCAN bulk modulus, GPa": 219, "supercell": "96 sites, at least 10.19 Å from their images", "formation energy, eV per atom": {"r²SCAN": -0.53, "PBEsol": -0.62, "RPBE": -0.51, "optB86b-vdW": -0.54}, "r²SCAN mean Bader charges, e": {"Ni": -0.28, "Si": 0.56}, "r²SCAN chemical potentials, in eV from the pure elements'": {"Ni-rich": {"Ni": 0.0, "Si": -1.58}, "Si-rich": {"Ni": -0.79, "Si": 0.0}}}, "sites": {"on the Ni site": {"solution energy, eV": {"against pure Ni": {"r²SCAN": 2.66, "PBEsol": 2.89, "RPBE": 2.62, "optB86b-vdW": 2.55}, "Ni-rich": {"r²SCAN": 2.66, "PBEsol": 2.89, "RPBE": 2.62, "optB86b-vdW": 2.55}, "Si-rich": {"r²SCAN": 1.87, "PBEsol": 1.95, "RPBE": 1.85, "optB86b-vdW": 1.75}}, "agreement": "r²SCAN, PBEsol, RPBE and optB86b-vdW put its value against pure Ni from 2.55 to 2.89 eV, a spread of 13% of r²SCAN's value.", "in r²SCAN": {"guest's nearest atoms' distances, Å": {"Si": [2.54, 2.54, 2.61, 2.63, 2.64, 3.24], "Ni": [2.57, 2.58, 2.61, 2.61, 2.61, 2.69, 2.69, 2.75]}, "guest's Bader charge, e": 0.75, "guest's Bader volume, Å³": 6.0, "guest's moment, μB": 0.0, "relaxation volume, Å³": 8.8, "those distances in the perfect crystal, Å": {"Si": [2.32, 2.32, 2.39, 2.55, 2.55], "Ni": [2.54, 2.54, 2.54, 2.54, 2.56, 2.61, 2.69, 2.69]}, "guest's distance from the site, Å": 0.03, "largest move of a host atom, Å": 0.25, "strain energy of the fixed cell, eV": 0.05, "atoms around the guest (x y z from it, Å)": "Si -1.50 1.93 -0.67; Si -1.50 -1.93 -0.67; Ni 0.68 0.00 2.48; Ni 2.51 0.00 0.63; Ni 1.51 1.84 -1.05; Ni 1.51 -1.85 -1.05; Ni -2.54 0.00 0.59; Si 0.98 0.00 -2.42; Si 1.29 1.90 1.29; Si 1.29 -1.90 1.29; Ni -1.07 -1.88 1.60; Ni -1.07 1.88 1.60; Ni -2.02 0.00 -1.86; Si -1.61 0.00 2.81; Ni -0.45 1.78 -2.78; Ni -0.45 -1.78 -2.78", "each Wyckoff site's energy over the lowest, with the quicker settings, eV": [["4c", 0.0], ["4c", 0.65]]}}, "on the Si site": {"solution energy, eV": {"against pure Si": {"r²SCAN": 3.07, "PBEsol": 3.38, "RPBE": 2.94, "optB86b-vdW": 2.89}, "Ni-rich": {"r²SCAN": 1.48, "PBEsol": 1.51, "RPBE": 1.4, "optB86b-vdW": 1.28}, "Si-rich": {"r²SCAN": 3.07, "PBEsol": 3.38, "RPBE": 2.94, "optB86b-vdW": 2.89}}, "agreement": "r²SCAN, PBEsol, RPBE and optB86b-vdW put its value against pure Si from 2.89 to 3.38 eV, a spread of 16% of r²SCAN's value.", "in r²SCAN": {"guest's nearest atoms' distances, Å": {"Ni": [2.43, 2.43, 2.47, 2.48, 2.48, 2.51, 2.51, 2.67, 2.67, 2.68], "Si": [3.01, 3.07, 3.07, 3.07]}, "guest's Bader charge, e": 0.73, "guest's Bader volume, Å³": 6.1, "guest's moment, μB": 0.0, "relaxation volume, Å³": 5.6, "those distances in the perfect crystal, Å": {"Ni": [2.29, 2.29, 2.29, 2.3, 2.32, 2.32, 2.39, 2.55, 2.55, 2.68]}, "guest's distance from the site, Å": 0.07, "largest move of a host atom, Å": 0.19, "strain energy of the fixed cell, eV": 0.02, "atoms around the guest (x y z from it, Å)": "Ni 0.66 1.99 1.24; Ni 0.66 -1.99 1.23; Ni -0.12 0.00 -2.47; Ni -1.28 1.98 -0.77; Ni -1.28 -1.98 -0.77; Ni -0.84 0.00 2.36; Ni 2.49 0.00 0.29; Ni 1.25 1.94 -1.35; Ni 1.25 -1.94 -1.35; Ni -2.66 0.00 0.33; Si -2.33 0.00 -1.92; Si -1.95 1.83 1.50; Si -1.95 -1.83 1.50; Si 2.35 0.00 -1.98; Ni 1.67 0.00 2.74"}}, "added, as an interstitial": {"solution energy, eV": {"r²SCAN": 5.33, "PBEsol": 5.64, "RPBE": 4.93, "optB86b-vdW": 5.04}, "agreement": "r²SCAN, PBEsol, RPBE and optB86b-vdW put it from 4.93 to 5.64 eV, a spread of 13% of r²SCAN's value.", "in r²SCAN": {"form": "The guest is on a site of Ni, 0.15 Å from its centre. Empty or shared site: Ni (3.3 Å from the guest). An atom of Ni (2.7 Å from the guest) lies off the sites, 2.07 Å from an atom of Si. An atom of Ni (3.9 Å from the guest) lies off the sites, 2.05 Å from an atom of Si.", "guest's nearest atoms' distances, Å": {"Si": [2.55, 2.58, 2.65, 2.66, 2.67], "Ni": [2.63, 2.64, 2.65, 2.67, 2.7, 2.7, 2.72, 2.74, 2.79, 3.14]}, "guest's Bader charge, e": 0.76, "guest's Bader volume, Å³": 6.1, "guest's moment, μB": 0.0, "relaxation volume, Å³": 26.3, "atoms around the guest (x y z from it, Å)": "Si 1.58 -1.94 0.48; Si 1.54 1.96 0.67; Ni -2.52 0.01 -0.76; Ni -0.67 0.04 -2.55; Si -1.29 -1.85 -1.38; Ni -1.61 1.87 0.98; Si -1.28 1.91 -1.34; Si -1.33 -0.19 2.31; Ni -1.63 -1.91 0.92; Ni 2.56 0.03 -0.83; Ni 0.47 0.81 2.53; Ni 1.05 1.88 -1.67; Ni 1.04 -1.82 -1.76; Ni 2.29 -0.12 1.60; Ni 0.46 -1.75 2.57; Si 1.55 0.03 -2.99", "strain energy of the fixed cell, eV": 0.46}}}, "compared": {"Ni-rich": {"lowest of these sites": {"r²SCAN": "Si site", "PBEsol": "Si site", "RPBE": "Si site", "optB86b-vdW": "Si site"}, "each route's highest saddle over the guest on its lowest site, eV": {"as an interstitial": {"r²SCAN": 5.24, "PBEsol": 5.41, "RPBE": 4.82, "optB86b-vdW": 5.01}, "by Ni vacancies": {"r²SCAN": 3.55, "PBEsol": 3.9, "RPBE": 3.4, "optB86b-vdW": 3.58}}, "lowest of these routes": {"r²SCAN": "by Ni vacancies", "PBEsol": "by Ni vacancies", "RPBE": "by Ni vacancies", "optB86b-vdW": "by Ni vacancies"}}, "Si-rich": {"lowest of these sites": {"r²SCAN": "Ni site", "PBEsol": "Ni site", "RPBE": "Ni site", "optB86b-vdW": "Ni site"}, "each route's highest saddle over the guest on its lowest site, or in a pair with a vacancy where that lies lower, eV": {"as an interstitial": {"r²SCAN": 4.86, "PBEsol": 4.96, "RPBE": 4.36, "optB86b-vdW": 4.55}, "by Ni vacancies": {"r²SCAN": 1.59, "PBEsol": 1.58, "RPBE": 1.41, "optB86b-vdW": 1.5}}, "such a pair's depth under the lowest site, with its vacancy paid for and with no clusters, eV": {"on Ni sites": {"r²SCAN": -0.04, "PBEsol": 0.0, "RPBE": -0.07, "optB86b-vdW": -0.07}}, "lowest of these routes": {"r²SCAN": "by Ni vacancies", "PBEsol": "by Ni vacancies", "RPBE": "by Ni vacancies", "optB86b-vdW": "by Ni vacancies"}}}, "notes_on_the_results": {"doubts": ["With the lowest interstitial the whole cell distorts (its far half by 0.10 Å), so that energy may depend much on the cell's size.", "The route as an interstitial has doubts, which its own record lists."]}, "run_times": ["r²SCAN relaxation of the perfect supercell, in our DFT code (96 atoms): 31 s on 16 vCPUs (AMD EPYC).", "r²SCAN single points at the full cutoff, on the fine mesh with a search for lower electronic states, and on the coarse mesh, in our DFT code, 10 runs (96 to 97 atoms): 29 to 51 s each on one H100.", "single points in PBEsol, RPBE, optB86b-vdW, in our DFT code, 4 runs (96 to 97 atoms): 9 to 40 s each on one H100.", "relaxations of a reference crystal or molecule in each functional, in our DFT code, 8 runs (1 to 12 atoms): 6 to 52 s each on 8 vCPUs (AMD EPYC).", "a search for single sites' forms with the learned potential PET-OMat-S 1.0, which only proposes structures, 2 runs (96 atoms): 45 to 71 s each on 4 vCPUs (AMD EPYC).", "r²SCAN relaxations of one site, in our DFT code, 2 runs (96 atoms): 45 to 78 s each on 8 vCPUs (AMD EPYC).", "a search for forms and paths with the learned potential PET-OMat-S 1.0, which only proposes structures (97 atoms): 1,664 s on 8 vCPUs (Intel Xeon).", "a stretch of the search for the lowest path, which is many r²SCAN relaxations and elastic bands, in our DFT code (97 atoms): 937 s on one H100."]}